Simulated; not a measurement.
{"material": "amorphous SiO₂/largely crystalline HfO₂ with an oxide layer of 75% Ta and 25% Sn", "family": "dipole layers between amorphous silica and largely crystalline hafnia", "design": {"dopant": "Ta", "codopant": "Sn", "share": 25}, "added_cations_1e14_per_cm2": {"Sn": 1.81, "Ta": 5.44}, "method": "Learned potentials made this structure. NEP89 quenched the two films, and PET-MAD relaxed them, and then, with every mass set to 25 u, melted the middle of the stack at 5000 K, held it at 3200 K for 4.5 ps, cooled it to 1400 K in 9 ps and then to 100 K, and relaxed it. r²SCAN at 500 eV (PAW, Γ point, dipole correction) then relaxed it for up to 12 steps, towards 0.12 eV/Å. Atoms tagged 0 stayed where the potentials put them, and those tagged 2 moved as one body. The undoped stacks' and crystalline oxides' values were calculated beforehand in the DFT code, with the same PAW files. A threshold shift is the vacuum step of a blank, which is the same stack with a layer of HfO₂, less this stack's.", "check_against_measurements": "This method missed its check: for six elements, differences between mean shifts were 0.32 V off, where 0.25 was allowed and predicting no change gives 0.44. That supports a large change's direction, and not its size. The other quantities are unchecked. No measured shift was compared for Sn.", "limits": "There is no silicon channel, gate metal or fixed charge, and the layer was put at the interface by hand. The potentials have no explicit long-range electrostatics. PET-MAD's energies favour large dipoles more than r²SCAN's do, so it probably exaggerates differences between layers. The slab's free faces can set its gap. The melt's height is fixed by an assumed volume for each oxide, which the added thickness mostly repeats.", "note": "This is one small glass. Its step scatters from glass to glass by 0.6 to 1.2 V, depending on the layer, so only the mean of many is a prediction. A state's shares are as the DFT code divides it among the atoms, and another division would give other shares.", "zero_of_the_shifts": "The blank only adds HfO₂ to HfO₂, which should shift nothing, yet its vacuum step lies 0.26 ± 0.05 V from that of the stack with no layer, for an unknown cause. So the zero of these shifts is unsure by about that much, and those from the blank were mostly more negative than the measured ones. This layer's mean shift is negative from the blank and positive from the stack with no layer, so the calculation doesn't show which way it moves a threshold.", "threshold_shift_of_all_cells_V": {"mean": -0.155, "standard_error": 0.073, "cells": 118, "mean_from_the_stack_with_no_layer": 0.145}, "r2SCAN": {"vacuum_step_hafnia_less_silica_eV": -0.737, "slab_gap_eV": 3.682, "highest_filled_state_shares": {"O": 0.95, "Si": 0.0, "Hf": 0.05, "Ta": 0.01, "Sn": 0.0}, "lowest_empty_state_shares": {"O": 0.39, "Si": 0.02, "Hf": 0.02, "Ta": 0.53, "Sn": 0.04}, "threshold_shift_V": -0.822, "largest_force_left_eV_per_angstrom": 0.093, "dopants": {"Sn": {"effective_coordination_number": 5.53, "oxygen_bond_angstrom": 2.037, "share_of_its_oxygens_on_Si": 0.0, "share_of_its_oxygens_on_Hf": 0.58}, "Ta": {"effective_coordination_number": 4.4, "oxygen_bond_angstrom": 1.885, "share_of_its_oxygens_on_Si": 0.54, "share_of_its_oxygens_on_Hf": 0.23}}, "Si_O_Si_bridges": 41, "oxygens_on_one_Si": 14, "O_O_bonds": 0}, "structure_from_the_learned_potentials": {"cell_angstrom": [10.5, 10.5, 30.0], "elements": "O O Si O O O O Si Si O O Si O O O Si O O Si Si Si O O Si O O O Si O O Si Si O O O O O Si Si O O O Si Si O O Si O O Si O O O O O O O O O Si O Si Si O O O O Si Si O O Si O Hf O Hf O Hf Hf O O Hf Hf O O O O Hf O O O O O O O Hf O Hf O Hf O Hf O O Hf O O Hf O O O Hf O Hf O O O O O Hf O O O Hf O O O O Hf Hf O Hf Hf Hf O O O Hf O O O O O Hf O Ta Ta O O Sn O Ta O Ta O O O O Ta O Sn O O O O O Ta O O O O", "tags": "011101000101001110010010000011001100010010101110111010100001101011110111112211121121222211222112111112122111222222221111121112121221121222211222111111111111111111111111111", "positions_angstrom": [[2.293, 9.936, 7.351], [7.972, 2.961, 11.641], [5.775, 7.756, 15.84], [7.228, 8.208, 12.265], [10.026, 10.475, 7.556], [1.04, 9.411, 9.586], [7.614, 9.796, 6.247], [3.198, 8.731, 6.756], [0.568, 2.601, 8.824], [3.736, 0.993, 15.102], [9.346, 1.275, 5.459], [4.207, 1.685, 11.516], [1.461, 1.271, 8.832], [9.196, 4.045, 5.591], [6.391, 5.963, 11.188], [7.105, 6.129, 9.724], [7.156, 10.324, 10.606], [6.15, 9.936, 8.403], [1.002, 10.329, 8.25], [9.848, 5.033, 12.933], [3.392, 6.002, 7.633], [3.493, 7.612, 7.909], [10.032, 8.315, 14.336], [0.441, 7.893, 5.956], [5.853, 1.203, 6.441], [0.282, 7.858, 7.598], [1.754, 5.787, 7.699], [6.083, 5.442, 6.898], [9.395, 9.082, 10.955], [4.657, 0.537, 10.471], [0.398, 6.431, 8.408], [9.341, 2.633, 6.38], [8.045, 4.788, 9.695], [3.824, 3.026, 10.699], [2.081, 8.043, 5.684], [0.166, 2.857, 7.282], [4.703, 9.292, 6.275], [3.014, 4.208, 9.942], [6.062, 10.117, 6.786], [10.09, 9.16, 5.375], [0.845, 5.781, 13.122], [6.029, 2.026, 8.902], [6.985, 6.611, 12.591], [9.2, 10.286, 6.151], [1.04, 8.341, 12.042], [1.552, 3.729, 9.442], [2.512, 0.923, 14.005], [9.614, 5.577, 7.812], [7.784, 1.495, 14.5], [2.463, 5.662, 12.659], [9.689, 2.614, 9.681], [6.267, 6.156, 8.341], [5.876, 6.347, 13.705], [4.55, 5.86, 6.432], [3.05, 1.18, 12.497], [10.116, 6.56, 5.444], [7.469, 5.895, 6.125], [5.995, 3.833, 6.902], [8.076, 2.392, 7.36], [6.031, 0.498, 9.609], [2.042, 9.865, 14.14], [9.087, 5.544, 6.236], [8.916, 3.728, 10.549], [3.85, 4.76, 8.602], [1.259, 1.905, 14.219], [5.741, 8.447, 17.31], [7.7, 7.65, 9.755], [0.328, 8.421, 10.62], [6.465, 2.39, 7.384], [10.028, 4.497, 11.417], [0.312, 6.887, 9.951], [7.819, 8.841, 10.878], [6.346, 4.63, 21.011], [8.105, 0.616, 20.436], [4.633, 0.545, 22.616], [8.125, 1.807, 24.194], [7.378, 7.686, 15.492], [1.035, 5.707, 20.228], [3.094, 3.527, 18.001], [6.371, 2.958, 24.623], [4.089, 3.963, 16.188], [6.122, 8.712, 19.286], [9.871, 4.393, 23.092], [2.946, 2.02, 20.999], [4.632, 5.795, 22.61], [9.878, 0.516, 24.569], [1.122, 0.55, 22.611], [4.627, 7.054, 24.192], [2.851, 9.965, 20.924], [6.117, 0.511, 16.776], [9.881, 8.208, 24.621], [8.128, 8.523, 22.808], [4.63, 8.522, 22.803], [6.374, 9.868, 20.975], [10.438, 5.18, 18.52], [4.626, 1.807, 24.194], [6.427, 1.89, 20.471], [4.704, 5.811, 20.428], [8.099, 9.423, 19.048], [6.284, 3.266, 18.888], [8.26, 1.654, 18.629], [1.123, 1.808, 24.193], [1.02, 10.17, 19.082], [1.122, 3.274, 22.802], [1.124, 7.058, 24.188], [4.637, 10.135, 19.019], [9.974, 4.513, 20.918], [9.783, 3.186, 18.966], [6.382, 0.517, 24.566], [4.625, 3.269, 22.8], [2.874, 5.765, 24.554], [9.878, 9.645, 23.095], [8.121, 5.8, 22.611], [2.874, 4.388, 23.089], [8.123, 3.273, 22.804], [1.117, 5.798, 22.608], [2.97, 7.095, 13.218], [6.289, 3.9, 14.286], [3.032, 9.516, 17.166], [10.024, 8.729, 19.368], [9.864, 7.758, 17.309], [2.875, 8.205, 24.62], [1.863, 2.732, 16.624], [4.564, 1.001, 20.535], [1.344, 7.543, 19.101], [6.376, 5.765, 24.568], [9.794, 1.881, 20.574], [6.375, 8.207, 24.625], [2.831, 9.04, 19.113], [6.381, 9.64, 23.097], [8.133, 0.55, 22.613], [1.244, 1.138, 20.562], [8.166, 5.7, 20.533], [6.374, 4.392, 23.094], [9.637, 2.659, 16.754], [9.873, 2.959, 24.621], [2.875, 0.516, 24.562], [8.127, 7.055, 24.196], [2.874, 2.957, 24.62], [2.858, 5.035, 20.912], [9.779, 9.846, 21.002], [1.127, 8.525, 22.798], [9.872, 5.766, 24.564], [2.878, 9.641, 23.095], [8.491, 5.97, 12.943], [9.007, 8.554, 15.833], [7.069, 2.604, 13.251], [8.896, 10.307, 16.261], [5.522, 1.912, 12.494], [7.835, 1.552, 16.599], [3.332, 4.619, 13.576], [0.463, 3.163, 15.491], [4.881, 4.71, 18.798], [4.766, 4.943, 14.816], [2.722, 5.349, 11.092], [6.691, 6.955, 20.014], [4.919, 6.412, 16.015], [0.698, 4.976, 15.746], [1.49, 8.116, 13.916], [1.286, 2.771, 19.149], [1.022, 6.314, 17.185], [5.008, 8.937, 14.996], [1.682, 7.475, 15.695], [6.729, 3.126, 16.996], [8.048, 4.327, 19.101], [9.733, 7.061, 20.433], [4.524, 10.234, 16.298], [2.4, 5.398, 18.331], [9.654, 3.8, 13.962], [4.414, 2.212, 18.774], [4.224, 7.647, 19.738]]}, "structure_after_r2SCAN": {"cell_angstrom": [10.5, 10.5, 30.0], "elements": "O O Si O O O O Si Si O O Si O O O Si O O Si Si Si O O Si O O O Si O O Si Si O O O O O Si Si O O O Si Si O O Si O O Si O O O O O O O O O Si O Si Si O O O O Si Si O O Si O Hf O Hf O Hf Hf O O Hf Hf O O O O Hf O O O O O O O Hf O Hf O Hf O Hf O O Hf O O Hf O O O Hf O Hf O O O O O Hf O O O Hf O O O O Hf Hf O Hf Hf Hf O O O Hf O O O O O Hf O Ta Ta O O Sn O Ta O Ta O O O O Ta O Sn O O O O O Ta O O O O", "tags": "011101000101001110010010000011001100010010101110111010100001101011110111112211121121222211222112111112122111222222221111121112121221121222211222111111111111111111111111111", "positions_angstrom": [[2.293, 9.936, 7.351], [7.926, 2.997, 11.559], [5.739, 7.933, 15.688], [7.252, 8.3, 12.229], [10.026, 10.475, 7.556], [1.081, 9.401, 9.561], [7.614, 9.796, 6.247], [3.198, 8.731, 6.756], [0.568, 2.601, 8.824], [3.726, 1.15, 15.016], [9.346, 1.275, 5.459], [4.145, 1.66, 11.439], [1.461, 1.271, 8.832], [9.196, 4.045, 5.591], [6.42, 6.017, 11.201], [7.102, 6.16, 9.722], [7.122, 10.378, 10.595], [6.15, 9.936, 8.403], [1.002, 10.329, 8.25], [9.865, 5.132, 12.84], [3.392, 6.002, 7.633], [3.493, 7.612, 7.909], [10.08, 8.444, 14.305], [0.441, 7.893, 5.956], [5.853, 1.203, 6.441], [0.282, 7.858, 7.598], [1.754, 5.787, 7.699], [6.083, 5.442, 6.898], [9.386, 9.157, 10.845], [4.569, 0.51, 10.38], [0.398, 6.431, 8.408], [9.341, 2.633, 6.38], [8.013, 4.805, 9.644], [3.826, 3.031, 10.65], [2.081, 8.043, 5.684], [0.166, 2.857, 7.282], [4.703, 9.292, 6.275], [3.006, 4.219, 9.931], [6.062, 10.117, 6.786], [10.09, 9.16, 5.375], [0.863, 5.848, 13.018], [6.029, 2.026, 8.902], [7.031, 6.713, 12.575], [9.2, 10.286, 6.151], [1.01, 8.408, 12.002], [1.543, 3.738, 9.439], [2.484, 1.059, 13.956], [9.614, 5.577, 7.812], [7.778, 1.604, 14.401], [2.479, 5.76, 12.606], [9.683, 2.624, 9.664], [6.267, 6.156, 8.341], [5.947, 6.516, 13.728], [4.55, 5.86, 6.432], [2.95, 1.252, 12.412], [10.116, 6.56, 5.444], [7.469, 5.895, 6.125], [5.995, 3.833, 6.902], [8.076, 2.392, 7.36], [5.989, 0.506, 9.594], [2.023, 10.0, 14.084], [9.087, 5.544, 6.236], [8.894, 3.755, 10.499], [3.85, 4.76, 8.602], [1.23, 2.03, 14.19], [5.661, 8.672, 17.161], [7.68, 7.689, 9.726], [0.311, 8.451, 10.584], [6.465, 2.39, 7.384], [9.995, 4.569, 11.331], [0.29, 6.909, 9.942], [7.812, 8.902, 10.827], [6.318, 4.929, 20.883], [8.062, 0.886, 20.298], [4.596, 0.858, 22.472], [8.088, 2.12, 24.051], [7.366, 7.912, 15.442], [0.996, 5.991, 20.125], [3.054, 3.772, 17.974], [6.334, 3.271, 24.48], [4.132, 4.125, 16.152], [6.09, 8.97, 19.133], [9.834, 4.706, 22.949], [2.926, 2.297, 20.797], [4.595, 6.108, 22.467], [9.841, 0.829, 24.425], [1.084, 0.863, 22.468], [4.59, 7.367, 24.048], [2.837, 10.254, 20.772], [6.126, 0.73, 16.639], [9.843, 8.521, 24.478], [8.091, 8.836, 22.665], [4.593, 8.835, 22.66], [6.311, 10.147, 20.813], [10.386, 5.448, 18.428], [4.589, 2.12, 24.051], [6.396, 2.17, 20.332], [4.682, 6.085, 20.285], [8.066, 9.681, 18.91], [6.267, 3.498, 18.704], [8.189, 1.92, 18.505], [1.085, 2.121, 24.05], [0.99, 10.435, 18.951], [1.085, 3.587, 22.658], [1.087, 7.371, 24.045], [4.6, 10.396, 18.797], [9.926, 4.795, 20.789], [9.734, 3.451, 18.847], [6.344, 0.83, 24.423], [4.588, 3.582, 22.656], [2.837, 6.078, 24.41], [9.841, 9.958, 22.952], [8.084, 6.113, 22.468], [2.836, 4.701, 22.946], [8.085, 3.586, 22.66], [1.079, 6.111, 22.465], [2.982, 7.209, 13.119], [6.223, 3.984, 14.055], [2.949, 9.719, 17.025], [9.994, 8.995, 19.248], [9.877, 7.987, 17.209], [2.838, 8.518, 24.476], [1.874, 3.075, 16.507], [4.541, 1.256, 20.369], [1.316, 7.808, 19.042], [6.338, 6.078, 24.424], [9.754, 2.156, 20.435], [6.338, 8.52, 24.482], [2.788, 9.287, 18.975], [6.344, 9.953, 22.954], [8.096, 0.863, 22.47], [1.211, 1.403, 20.421], [8.124, 5.967, 20.389], [6.336, 4.705, 22.951], [9.643, 2.842, 16.674], [9.836, 3.272, 24.478], [2.838, 0.829, 24.418], [8.089, 7.368, 24.052], [2.837, 3.27, 24.476], [2.829, 5.308, 20.773], [9.752, 10.138, 20.861], [1.09, 8.838, 22.654], [9.834, 6.079, 24.42], [2.841, 9.954, 22.951], [8.548, 6.108, 12.886], [8.998, 8.775, 15.746], [6.979, 2.61, 13.127], [8.933, 10.529, 16.183], [5.466, 1.827, 12.397], [7.826, 1.752, 16.476], [3.326, 4.739, 13.562], [0.433, 3.365, 15.396], [4.841, 4.936, 18.689], [4.786, 5.073, 14.773], [2.751, 5.388, 11.05], [6.659, 7.196, 19.791], [4.906, 6.58, 15.942], [0.51, 5.211, 15.645], [1.518, 8.25, 13.86], [1.245, 3.04, 19.01], [0.968, 6.505, 17.07], [4.959, 9.124, 14.875], [1.764, 7.595, 15.618], [6.757, 3.378, 16.81], [8.006, 4.58, 18.967], [9.674, 7.344, 20.311], [4.52, 10.398, 16.25], [2.372, 5.664, 18.207], [9.668, 3.9, 13.854], [4.424, 2.434, 18.603], [4.205, 7.933, 19.629]]}, "run_times": ["melt and quench of 2 cells with the learned potential PET-MAD, 64 runs (171 atoms): 2,475 to 5,397 s each on 4 vCPUs (AMD EPYC, Intel Xeon).", "r²SCAN relaxation, 128 runs (171 atoms): 139 to 2,448 s each on 16 vCPUs (AMD EPYC, Intel Xeon).", "HSE06 single point, 4 runs (171 atoms): 484 to 1,053 s each on 16 vCPUs (AMD EPYC, Intel Xeon)."]}